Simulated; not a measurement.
{"formula": "Rb2KScF6", "space_group": "Fm-3m", "property": "Bader charges", "method": {"name": "r²SCAN, with Bader's analysis of the density", "program": "our DFT code", "known_error": "In our tests on over 100 crystals, our DFT code's and VASP's mean charges of an element differed by 0.01 e in the median, and by about 0.3 e at most, in perchlorates, where our DFT code's match a calculation with all the electrons."}, "notes": ["A Bader charge is not an oxidation state: in a salt it's usually smaller, and in an alloy it also counts how the atoms share the space.", "Our own script averages the atoms' charges, and gives any maximum of the density on a bond between two like atoms of a non-metal or metalloid to those atoms.", "The remaining notes are on the crystal's structure and ground state.", "A real form can lie above another if it is made at high pressure or temperature. DFT can also misrank two forms, as r²SCAN puts rutile above anatase, and hcp Co above bcc.", "The gap of a halide in r²SCAN is typically 25 to 35% too narrow, by our tests."], "values": {"mean_charges_e": {"Rb": 0.92, "K": 0.88, "Sc": 2.22, "F": -0.82}, "mean_basin_volumes_Å3": {"Rb": 27.8, "K": 17.4, "Sc": 7.9, "F": 17.1}}, "structure": {"cell": {"a": 9.021}, "sites": [["Rb", "8c", 0.25, 0.25, 0.25], ["K", "4a", 0, 0, 0], ["Sc", "4b", 0.5, 0.5, 0.5], ["F", "24e", 0.2771, 0, 0]], "relaxed_in": "r²SCAN", "starting_structure": "a measured one from the Crystallography Open Database"}, "ground_state": {"method": "r²SCAN", "program": "our DFT code", "energy_above_hull_meV_per_atom": 10, "magnetic_order": "none"}, "notes_on_the_results": {"notes": ["The remaining notes are on the crystal's structure and ground state.", "The crystal lies 10 meV per atom above another structure of this formula, a measured one (COD 4030834) in space group P2_1/c."]}, "run_times": {"this_property": ["Our DFT code, r²SCAN single point with Bader charges (10 atoms, 6×6×6 k-mesh): 6 s on 4 vCPUs (AMD EPYC)."]}}